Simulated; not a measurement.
{"formula": "La2Pd2Sn", "space_group": "P4/mbm", "property": "Mössbauer parameters", "of": {"nucleus": "119Sn"}, "method": {"name": "r²SCAN", "program": "dft", "known_error": "In our tests its isomer shifts missed 27 measured ones by 0.12 mm/s on average, and its splittings were typically a quarter off, and too large for tin(II)."}, "notes": ["The parameters are for atoms at rest. Velocities are for the γ ray of 23.87 keV. The splitting has the sign of eQVzz, for the excited level's tabulated quadrupole moment Q of −132 mb (Stone, IAEA, INDC(NDS)-0833, 2021).", "The isomer shift is against CaSnO₃ or SnO₂, from the density at the nucleus by a straight line that is fitted to the measured shifts of 27 sites. How well it ranks similar crystals hasn't been tested.", "Spin–orbit coupling is left out, which can move the gradients at and beside Sn. In our tests it moved some heavy elements' by next to nothing, and Bi's in Bi₂Se₃ by over half."], "structure": {"cell": {"a": 7.899, "c": 3.972}, "sites": [["La", "4g", 0.1796, 0.6796, 0], ["Pd", "4h", 0.374, 0.874, 0.5], ["Sn", "2b", 0, 0, 0.5]], "relaxed_in": "r²SCAN", "starting_structure": "a calculated one from the Open Quantum Materials Database"}, "values": {"sites": {"Sn": {"isomer_shift_mm_per_s": 1.98, "quadrupole_splitting_mm_per_s": -0.58, "Vzz_1e21_V_per_m2": 7.02, "asymmetry": 0, "Vzz_axis": "along c"}}}, "ground_state": {"method": "r²SCAN", "program": "dft", "energy_above_hull_meV_per_atom": 0, "magnetic_order": "none"}, "notes_on_the_results": {"notes": ["By Löwdin's projections, Sn's valence shell holds 1.44 s and 2.91 p electrons, of which the p orbital along the axis of Vzz holds 0.90 electrons, and the two across it 1.00 each on average. These counts move charge from anions to cations, so they compare only between sites with like neighbours, and to about 0.03 electron. In our tests an imbalance of under 0.2 electron followed the gradient poorly. In a few test crystals an s electron was worth about +3.6 mm/s of shift, and a p electron −0.4."]}, "run_times": {"this_property": ["r²SCAN single point with electric field gradients (10 atoms, 1,584 k-points): 24 s on 16 vCPUs (AMD EPYC).", "r²SCAN single point with electric field gradients (10 atoms, 704 k-points): 38 s on 4 vCPUs (AMD EPYC).", "r²SCAN single point (10 atoms, 350 k-points): 30 s on 4 vCPUs (AMD EPYC).", "Together these used 11 vCPU-minutes."]}}